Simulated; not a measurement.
{"formula": "C12H10Cd2N16", "space_group": "P-1", "property": "one free layer's structure and bands, and the energy to peel it off the crystal", "method": {"name": "r²SCAN+rVV10, with HSE06 for the gap that is marked so", "program": "dft", "known_error": "In our tests its exfoliation energies lay within the wide scatter of measurements for three crystals and 35% under the one measurement for a fourth, the gaps of 11 monolayers were on average a fifth narrower than tunnelling spectra give on a substrate (which itself narrows them), and the ionisation energies of three dichalcogenides were within 0.15 eV of the usual values on a substrate, so that with the narrow gaps their affinities came out 0.4 to 0.6 eV too large, while wide-gap BN's ionisation energy was 1.5 eV too small. Those tests were all without HSE06."}, "notes": ["Here k is in the reciprocal vectors of the layer's cell.", "The layer's values leave out spin–orbit coupling.", "The shortest contact between the crystal's layers is H–H.", "The layer was relaxed with about 14 Å of vacuum between its images, keeping its symmetry, and wasn't tested for distortions or unstable vibrations. Its cell is converged to about 0.3% by its stress, with any steps made between relaxations in fixed cells.", "The space group and the ground state are the bulk crystal's, as are the sizes of the errors in the later notes, though their warnings about the method hold for the layer too.", "The remaining notes are on the crystal's structure and ground state.", "r²SCAN makes azides too stable beside N₂. So an azide can seem stable though the real one would release energy by giving off N₂.", "The gap in r²SCAN+rVV10 is typically 20 to 30% too narrow, by our tests."], "caution": "Some of these results are doubtful; see the notes after them.", "values": {"exfoliation_energy_meV_per_Å2": 19.3, "exfoliation_energy_meV_per_atom": 23, "exfoliation_energy_without_relaxing_the_layer_meV_per_Å2": 23.6, "layer_band_gap_eV": 1.56, "layer_gap_is_direct": null, "layer_least_direct_gap_eV": 1.62, "layer_least_direct_gap_at": "Γ", "layer_band_gap_hse06_eV": 2.37, "layer_ionisation_energy_eV": 4.75, "layer_electron_affinity_eV": 3.19, "layer_magnetic_order": "none", "layer_thickness_between_outermost_nuclei_Å": 12.23, "layer_strain_when_freed_percent": {"least": -5.1, "greatest": 2.3}, "layer_spacing_in_the_crystal_Å": 9.53, "shortest_contact_between_layers_Å": 2.35}, "structure": {"free_layer": {"layer_group_in_its_standard_setting": "p-1", "cell": {"a": 6.323, "b": 7.487, "gamma": 106.9}, "columns": ["element", "x", "y", "height_Å"], "atoms": [["Cd", 0.2789, 0.6014, -0.446], ["Cd", 0.7211, 0.3986, 0.446], ["C", 0.2656, 0.8725, -5.127], ["C", 0.152, 0.6869, -4.901], ["C", 0.3718, 0.9817, -4.065], ["C", 0.1496, 0.6153, -3.614], ["C", 0.359, 0.8996, -2.808], ["C", 0.4593, 0.0114, -1.663], ["C", 0.5407, 0.9886, 1.663], ["C", 0.641, 0.1004, 2.808], ["C", 0.8504, 0.3846, 3.614], ["C", 0.6282, 0.0183, 4.065], ["C", 0.848, 0.3131, 4.901], ["C", 0.7344, 0.1275, 5.127], ["N", 0.6206, 0.4642, -3.673], ["N", 0.25, 0.719, -2.595], ["N", 0.589, 0.4791, -2.548], ["N", 0.993, 0.0431, -1.659], ["N", 0.5538, 0.4916, -1.38], ["N", 0.9926, 0.1883, -1.283], ["N", 0.9879, 0.3398, -0.915], ["N", 0.4526, 0.9381, -0.496], ["N", 0.5474, 0.0619, 0.496], ["N", 0.0121, 0.6602, 0.915], ["N", 0.0074, 0.8117, 1.283], ["N", 0.4462, 0.5084, 1.38], ["N", 0.007, 0.9569, 1.659], ["N", 0.411, 0.5209, 2.548], ["N", 0.75, 0.281, 2.595], ["N", 0.3794, 0.5358, 3.673], ["H", 0.2707, 0.9326, -6.115], ["H", 0.0638, 0.5974, -5.692], ["H", 0.4603, 0.1284, -4.185], ["H", 0.0619, 0.4713, -3.386], ["H", 0.538, 0.1598, -1.813], ["H", 0.462, 0.8402, 1.813], ["H", 0.9381, 0.5287, 3.386], ["H", 0.5397, 0.8716, 4.185], ["H", 0.9362, 0.4027, 5.692], ["H", 0.7293, 0.0674, 6.115]], "relaxed_in": "r²SCAN+rVV10"}, "bulk_crystal": {"cell": {"a": 6.53, "b": 7.646, "c": 9.653, "alpha": 81.24, "beta": 88.71, "gamma": 69.08}, "sites": [["Cd", "2i", 0.2088, 0.1064, 0.4472], ["C", "2i", 0.0922, 0.5451, 0.3385], ["C", "2i", 0.1777, 0.4583, 0.2157], ["C", "2i", 0.2027, 0.5697, 0.0932], ["C", "2i", 0.2709, 0.4854, 0.9744], ["C", "2i", 0.287, 0.1909, 0.1097], ["C", "2i", 0.3108, 0.2936, 0.9822], ["N", "2i", 0.0426, 0.449, 0.4467], ["N", "2i", 0.0565, 0.9908, 0.6419], ["N", "2i", 0.1277, 0.9646, 0.7599], ["N", "2i", 0.1936, 0.9437, 0.8732], ["N", "2i", 0.2233, 0.2707, 0.2239], ["N", "2i", 0.4576, 0.4335, 0.6572], ["N", "2i", 0.4699, 0.2936, 0.6207], ["N", "2i", 0.4785, 0.1479, 0.5842], ["H", "2i", 0.0657, 0.6945, 0.3362], ["H", "2i", 0.1658, 0.7202, 0.0902], ["H", "2i", 0.2914, 0.5677, 0.877], ["H", "2i", 0.3193, 0.0401, 0.1198], ["H", "2i", 0.359, 0.2225, 0.8916]], "relaxed_in": "r²SCAN+rVV10", "starting_structure": "a measured one from the Crystallography Open Database"}}, "ground_state": {"method": "r²SCAN+rVV10", "program": "dft", "energy_above_hull_meV_per_atom": 335, "magnetic_order": "none"}, "notes_on_the_results": {"notes": ["The layer changes its shape when it's freed, with atoms moving by up to 1.0 Å.", "The layer's gap comes out indirect, with its valence top at Γ and its conduction bottom at k = (0.5, 0), but by under 0.1 eV, too little for the method to settle.", "In HSE06, by the DFT code, at the same positions and without spin–orbit coupling, the layer's gap is 2.37 eV, direct or nearly so. The crystal's gap in HSE06 is 2.58 eV."]}, "run_times": {"this_property": ["r²SCAN+rVV10 single point, 9 runs (40 atoms): from 9 s (36 k-points) to 20 s (12 k-points, cell with vacuum) on 16 vCPUs (AMD EPYC), summing to 1.7 min.", "r²SCAN+rVV10 relaxation in a fixed cell, 9 runs (40 atoms): from 24 s (12 k-points, cell with vacuum, 7 steps) to 47 s (12 k-points, cell with vacuum, 12 steps) on 16 vCPUs (AMD EPYC), summing to 4.8 min.", "r²SCAN+rVV10 single point with band energies, 2 runs (40 atoms, 12 k-points, cell with vacuum): 35 s (bands at 43 k-points) and 36 s (bands at 62 k-points) on 16 vCPUs (AMD EPYC).", "HSE06 single point with band energies, 2 runs (40 atoms): 31 s (24 k-points, bands at 4 k-points) and 33 s (9 k-points, bands at 2 k-points, cell with vacuum) on 32 vCPUs (AMD EPYC).", "Together these used 2.6 vCPU-hours."]}}